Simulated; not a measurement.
{"material": "ZrGe₂ on GaN(000-1)", "family": "contacts to nitride semiconductors", "design": {"semiconductor": "GaN", "face": "(000-1)", "contact": "ZrGe2"}, "name": "ZrGe₂ on GaN(000-1)", "semiconductor": "GaN", "semiconductor_face": "(000-1)", "contact": "ZrGe2", "contact_structure": "C49", "contact_space_group": "Cmcm", "spin": "none, so any magnetic order is left out", "terminating_element": null, "segregated_element": null, "method": "Periodic cells of alternating semiconductor and contact, each with two interfaces and its own orientation of the contact, which takes the strain. The learned potential PET-MAD chose each cell's endings and arrangement. Our DFT code then relaxed all but the semiconductor's middle in r²SCAN (PAW, 480 eV). A barrier joins r²SCAN's Fermi level to the bulk's HSE06 band edges through the electrostatic potential in that middle, with spin–orbit coupling in the valence edge. It is the named face's, and the interface energy is the mean of that face's and the opposite one's. The interface energy is against the bulk semiconductor and the strained contact, whose strain energy is the learned potential's, at the chemical potentials given, which are in the middle of any range that is left free, and against the pure element for any added atoms. That with no reservoir has each cell at the potentials that favour it least, of those that the two crystals allow. A relaxation has settled once its forces are under 0.12 eV/Å and the next step promises under 0.03 eV, or once they are under 0.35 eV/Å and two steps have gained under 0.03 eV.", "check_against_measurements": {"summary": "This method failed its comparison with measurements on such contacts. Against published electron barriers of 13 contacts on GaN and AlN, it was 1.16 eV off (root mean square), though studies of n-type and p-type layers differ by more than that among themselves. Within one study, the difference between two contacts was 1.00 eV off, which is worse than the 0.42 eV of predicting none. AlGaN₂, BN, most compounds and interface energies are unchecked. That comparison came before the search was made to favour stoichiometric faces, and a rerun of most of its cases was still worse than predicting none. The calculated gaps of GaN and AlN are 3.15 and 5.61 eV, against a measured 3.43 (Liu et al., MRS Proceedings) and 6.02 (Physical Review B 82, 075208, 2010). So these values are this method's, and aren't known to be a real contact's.", "properties": {}}, "notes": ["on this polar face the barrier is rough, as the potential's slope in the semiconductor's middle is followed in a straight line to the face", "every interface is clean and at 0 K; the search lets the outer 3 to 4 Å of each crystal mix, which for a reactive metal can take up most or all of the contact, as that may be only 11 Å thick", "the search is short and can miss the lowest arrangement, and the barriers have no image lowering or band bending", "the k-mesh is shifted to leave out the zone's centre, so states at a band's very edge aren't sampled; a negative barrier means that the Fermi level lies in the band, and its size is rough", "VASP supplied the band edges' small steps from the k-mesh to the true extrema, and the spin–orbit shift", "in choosing the cells, any more or less N than a stoichiometric face has was priced at whichever end of the semiconductor's range of chemical potentials favours it least", "the search could add or remove outer atoms, so the element that meets the contact needn't be the one that usually ends this face"], "caution": "Some of these results are doubtful; see the notes after them.", "electron_barrier_eV": 1.32, "hole_barrier_eV": 1.83, "hse06_band_gap_eV": 3.15, "interface_energy_J_per_m2": 1.0, "interface_energy_with_no_reservoir_J_per_m2": 1.6, "values_are": "means over the cells", "cells_without_a_result": 0, "barrier_standard_error_eV": 0.27, "barrier_standard_error_is": "from the 0.27 eV by which such a contact's cells usually scatter", "chemical_potentials_against_the_elements_eV": {"Ga": -0.65, "N": -0.65, "Zr": -0.94, "Ge": -0.47}, "cells": [{"contact_face": "(010)", "contact_strains_percent": [3.1, -0.9], "area_angstrom2": 44.0, "formula": "Ga45Ge29N45Zr18", "electron_barrier_eV": 1.32, "hole_barrier_eV": 1.83, "interface_energy_J_per_m2": 1.0, "rough_electron_barrier_at_the_opposite_face_eV": 0.69, "k_mesh": [6, 4, 1], "largest_force_eV_per_angstrom": 0.081, "relaxation_settled": true, "thickest_mixed_layer_angstrom": 2.5, "contact_atoms": 47, "contact_atoms_over_3.6_angstrom_from_the_semiconductors": 32, "structure_from_the_learned_potential": {"lattice_angstrom": [[4.783, 2.761, 0.0], [-6.377, 5.523, 0.0], [2.111, -0.259, 44.247]], "species": ["Zr", "Zr", "Zr", "Ge", "Ge", "Ge", "Ge", "Ge", "Ga", "Zr", "Zr", "Zr", "N", "Ga", "N", "Ga", "Ga", "Ga", "N", "N", "N", "N", "Ga", "Ga", "Ga", "N", "N", "N", "Ga", "N", "Ga", "Ga", "Ga", "Ga", "Ga", "Ga", "N", "N", "N", "N", "N", "Ga", "Ga", "Ga", "Ga", "Ga", "N", "N", "N", "N", "N", "Ga", "Ga", "Ga", "Ga", "Ga", "N", "N", "N", "N", "N", "Ga", "Ga", "Ga", "Ga", "Ga", "N", "N", "N", "N", "N", "Ga", "Ga", "Ga", "Ga", "Ga", "N", "N", "N", "N", "N", "Ga", "Ga", "Ga", "Ga", "Ga", "N", "N", "N", "N", "N", "Ga", "Ga", "Ga", "Ga", "Ga", "N", "N", "N", "N", "N", "Ge", "Zr", "Zr", "Zr", "Ge", "Ge", "Ge", "Ge", "Ge", "Zr", "Zr", "Zr", "Ge", "Ge", "Ge", "Ge", "Ge", "Ge", "Zr", "Zr", "Zr", "Ge", "Ge", "Ge", "Ge", "Ge", "Ge", "Zr", "Zr", "Zr", "Ge", "Ge", "Ge", "Ge", "Ge", "Ge"], "cartesian_positions_angstrom": [[1.345, 3.472, -16.31], [-2.398, 4.377, -16.298], [-6.058, 5.329, -16.279], [-1.04, 2.122, -15.503], [-3.656, 6.674, -15.467], [0.009, 5.813, -15.419], [-2.977, 2.882, -13.544], [0.935, 1.457, -13.745], [-1.683, 6.384, -13.587], [-0.382, 3.891, -13.344], [3.144, 3.139, -13.386], [-3.128, 5.258, -11.256], [3.118, 3.397, -11.184], [-1.713, 2.523, -11.079], [-0.103, 3.514, -11.102], [-1.581, 7.942, -11.182], [-0.018, 5.445, -11.004], [1.484, 2.567, -10.62], [-4.852, 6.103, -10.442], [-3.183, 3.404, -10.159], [-1.635, 6.23, -10.163], [1.515, 2.648, -8.726], [-3.198, 3.537, -8.177], [-4.885, 6.236, -8.392], [-1.652, 6.313, -8.19], [-1.616, 2.632, -7.478], [-3.28, 5.422, -7.592], [-0.032, 5.398, -7.536], [2.92, 3.439, -7.646], [-1.661, 8.178, -7.552], [0.072, 3.487, -7.805], [-3.219, 5.519, -5.573], [-1.608, 2.759, -5.45], [-0.018, 5.515, -5.518], [0.035, -0.012, -5.515], [1.619, 2.791, -5.554], [-4.773, 6.45, -4.899], [-3.213, 3.684, -4.906], [-1.616, 6.426, -4.92], [3.242, 3.689, -4.841], [-0.012, 3.691, -4.868], [-4.783, 6.443, -2.917], [-3.188, 3.682, -2.917], [-1.594, 6.443, -2.917], [3.188, 3.682, -2.917], [0.0, 3.682, -2.917], [-3.188, 5.522, -2.277], [-1.594, 2.761, -2.277], [0.0, 5.522, -2.277], [0.0, 0.0, -2.277], [1.594, 2.761, -2.277], [-3.188, 5.522, -0.32], [-1.594, 2.761, -0.32], [0.0, 5.522, -0.32], [0.0, 0.0, -0.32], [1.594, 2.761, -0.32], [-4.783, 6.443, 0.32], [-3.188, 3.682, 0.32], [-1.594, 6.443, 0.32], [3.188, 3.682, 0.32], [0.0, 3.682, 0.32], [-4.783, 6.443, 2.277], [-3.188, 3.682, 2.277], [-1.594, 6.443, 2.277], [3.188, 3.682, 2.277], [0.0, 3.682, 2.277], [-3.188, 5.522, 2.917], [-1.594, 2.761, 2.917], [0.0, 5.522, 2.917], [0.0, 0.0, 2.917], [1.594, 2.761, 2.917], [-3.187, 5.526, 4.867], [-1.587, 2.756, 4.865], [0.005, 5.514, 4.866], [-0.007, 0.012, 4.866], [1.592, 2.774, 4.865], [-4.787, 6.458, 5.491], [-3.18, 3.673, 5.492], [-1.583, 6.452, 5.483], [3.177, 3.686, 5.54], [-0.004, 3.673, 5.54], [1.581, 0.953, 7.43], [-3.169, 3.659, 7.43], [-1.568, 6.462, 7.42], [-0.005, 3.658, 7.504], [3.163, 3.695, 7.504], [-3.187, 5.527, 7.957], [0.016, 5.514, 8.07], [-0.003, 0.024, 8.072], [1.589, 2.755, 8.2], [-1.605, 2.765, 8.203], [-3.175, 5.536, 9.848], [0.041, 5.544, 10.005], [0.034, 0.032, 10.009], [1.597, 2.701, 10.191], [-1.647, 2.801, 10.198], [-1.6, 6.445, 10.466], [-4.714, 6.331, 10.72], [-3.255, 3.805, 10.72], [-0.0, 3.728, 10.823], [3.218, 3.661, 10.826], [-1.652, 6.407, 12.43], [-4.044, 5.02, 12.587], [-0.2, 4.112, 12.927], [3.431, 3.267, 12.926], [1.057, 1.792, 13.577], [-2.623, 2.815, 13.584], [-3.339, 6.864, 15.081], [0.16, 6.009, 15.082], [-0.785, 2.297, 15.347], [1.6, 3.677, 16.024], [-5.782, 5.544, 16.028], [-2.179, 4.565, 16.032], [-1.583, 6.438, 18.18], [-2.656, 2.758, 18.196], [1.084, 1.837, 18.194], [-0.257, 4.144, 18.186], [3.459, 3.209, 18.184], [-3.98, 5.058, 18.195], [0.27, 5.978, 20.384], [-0.79, 2.296, 20.374], [-3.444, 6.899, 20.384], [-2.118, 4.596, 21.12], [1.604, 3.676, 21.12], [-5.837, 5.52, 21.122], [-0.257, 4.137, 22.85], [3.466, 3.219, 22.856], [-3.974, 5.061, 22.853], [-2.652, 2.756, 23.592], [1.073, 1.838, 23.599], [-1.582, 6.44, 23.596], [-2.114, 4.598, 25.773], [1.604, 3.682, 25.788], [-5.827, 5.517, 25.791], [-0.788, 2.298, 25.782], [-3.437, 6.904, 25.787], [0.28, 5.978, 25.79]]}, "structure_relaxed_in_r2scan": {"lattice_angstrom": [[4.783, 2.761, 0.0], [-6.377, 5.523, 0.0], [2.176, -0.298, 44.037]], "species": ["Zr", "Zr", "Zr", "Ge", "Ge", "Ge", "Ge", "Ge", "Ga", "Zr", "Zr", "Zr", "N", "Ga", "N", "Ga", "Ga", "Ga", "N", "N", "N", "N", "Ga", "Ga", "Ga", "N", "N", "N", "Ga", "N", "Ga", "Ga", "Ga", "Ga", "Ga", "Ga", "N", "N", "N", "N", "N", "Ga", "Ga", "Ga", "Ga", "Ga", "N", "N", "N", "N", "N", "Ga", "Ga", "Ga", "Ga", "Ga", "N", "N", "N", "N", "N", "Ga", "Ga", "Ga", "Ga", "Ga", "N", "N", "N", "N", "N", "Ga", "Ga", "Ga", "Ga", "Ga", "N", "N", "N", "N", "N", "Ga", "Ga", "Ga", "Ga", "Ga", "N", "N", "N", "N", "N", "Ga", "Ga", "Ga", "Ga", "Ga", "N", "N", "N", "N", "N", "Ge", "Zr", "Zr", "Zr", "Ge", "Ge", "Ge", "Ge", "Ge", "Zr", "Zr", "Zr", "Ge", "Ge", "Ge", "Ge", "Ge", "Ge", "Zr", "Zr", "Zr", "Ge", "Ge", "Ge", "Ge", "Ge", "Ge", "Zr", "Zr", "Zr", "Ge", "Ge", "Ge", "Ge", "Ge", "Ge"], "cartesian_positions_angstrom": [[1.292, 3.493, -16.086], [-2.44, 4.416, -16.117], [-6.168, 5.354, -16.068], [-1.127, 2.16, -15.278], [-3.746, 6.695, -15.234], [-0.026, 5.819, -15.248], [-2.975, 2.935, -13.318], [0.901, 1.487, -13.437], [-1.709, 6.455, -13.486], [-0.365, 3.946, -13.142], [3.144, 3.218, -13.137], [-3.058, 5.516, -11.022], [3.164, 3.639, -10.086], [-1.603, 2.703, -10.79], [-0.0, 3.609, -10.058], [-1.62, 8.231, -10.834], [0.015, 5.462, -10.812], [1.56, 2.697, -10.791], [-4.793, 6.359, -10.11], [-3.2, 3.639, -10.064], [-1.571, 6.403, -9.985], [1.594, 2.709, -7.484], [-3.197, 3.642, -8.112], [-4.79, 6.391, -8.139], [-1.594, 6.404, -8.056], [-1.603, 2.722, -7.475], [-3.2, 5.482, -7.465], [0.002, 5.476, -7.461], [3.179, 3.644, -8.123], [-1.601, 8.255, -7.471], [-0.003, 3.634, -8.108], [-3.197, 5.498, -5.51], [-1.598, 2.738, -5.516], [0.001, 5.495, -5.506], [-0.004, -0.017, -5.512], [1.594, 2.733, -5.521], [-4.786, 6.422, -4.872], [-3.19, 3.66, -4.872], [-1.597, 6.422, -4.878], [3.183, 3.66, -4.876], [-0.001, 3.655, -4.876], [-4.783, 6.443, -2.917], [-3.188, 3.682, -2.917], [-1.594, 6.443, -2.917], [3.188, 3.682, -2.917], [0.0, 3.682, -2.917], [-3.188, 5.522, -2.277], [-1.594, 2.761, -2.277], [0.0, 5.522, -2.277], [0.0, 0.0, -2.277], [1.594, 2.761, -2.277], [-3.188, 5.522, -0.32], [-1.594, 2.761, -0.32], [0.0, 5.522, -0.32], [0.0, 0.0, -0.32], [1.594, 2.761, -0.32], [-4.783, 6.443, 0.32], [-3.188, 3.682, 0.32], [-1.594, 6.443, 0.32], [3.188, 3.682, 0.32], [0.0, 3.682, 0.32], [-4.783, 6.443, 2.277], [-3.188, 3.682, 2.277], [-1.594, 6.443, 2.277], [3.188, 3.682, 2.277], [0.0, 3.682, 2.277], [-3.188, 5.522, 2.917], [-1.594, 2.761, 2.917], [0.0, 5.522, 2.917], [0.0, 0.0, 2.917], [1.594, 2.761, 2.917], [-3.184, 5.525, 4.876], [-1.587, 2.756, 4.871], [0.005, 5.514, 4.875], [-0.005, 0.009, 4.875], [1.593, 2.77, 4.871], [-4.785, 6.456, 5.487], [-3.178, 3.674, 5.487], [-1.582, 6.45, 5.486], [3.179, 3.686, 5.53], [-0.001, 3.672, 5.53], [1.589, 0.948, 7.437], [-3.166, 3.664, 7.437], [-1.571, 6.456, 7.439], [0.002, 3.659, 7.503], [3.17, 3.695, 7.503], [-3.187, 5.524, 7.965], [0.023, 5.512, 8.059], [0.001, 0.025, 8.06], [1.596, 2.755, 8.182], [-1.597, 2.765, 8.184], [-3.182, 5.528, 9.881], [0.052, 5.552, 10.011], [0.046, 0.028, 10.012], [1.596, 2.691, 10.186], [-1.649, 2.799, 10.192], [-1.593, 6.442, 10.43], [-4.72, 6.339, 10.719], [-3.24, 3.791, 10.72], [0.004, 3.722, 10.809], [3.216, 3.661, 10.811], [-1.635, 6.412, 12.408], [-4.021, 5.033, 12.702], [-0.219, 4.098, 12.904], [3.423, 3.264, 12.902], [1.052, 1.788, 13.614], [-2.643, 2.805, 13.621], [-3.389, 6.861, 15.145], [0.189, 6.008, 15.148], [-0.798, 2.295, 15.354], [1.592, 3.676, 16.026], [-5.81, 5.542, 16.029], [-2.169, 4.568, 16.032], [-1.597, 6.435, 18.201], [-2.657, 2.765, 18.211], [1.06, 1.824, 18.21], [-0.26, 4.144, 18.19], [3.445, 3.208, 18.19], [-3.989, 5.055, 18.192], [0.265, 5.978, 20.388], [-0.799, 2.294, 20.375], [-3.456, 6.896, 20.383], [-2.124, 4.596, 21.122], [1.592, 3.675, 21.126], [-5.848, 5.517, 21.119], [-0.264, 4.135, 22.891], [3.455, 3.214, 22.881], [-3.987, 5.055, 22.883], [-2.654, 2.754, 23.59], [1.066, 1.834, 23.601], [-1.596, 6.437, 23.592], [-2.136, 4.596, 25.789], [1.601, 3.674, 25.794], [-5.848, 5.512, 25.807], [-0.805, 2.295, 25.78], [-3.442, 6.902, 25.785], [0.264, 5.973, 25.789]]}}], "notes_on_the_results": {"notes": ["in its cell the two crystals have mixed, so the interface isn't abrupt: the barrier there is that of the mixed layer found, and not of the contact's own crystal and face, and the interface energy includes the heat of that reaction, as far as this thin cell and short search let it go", "the search could add or remove atoms at the chemical potentials given, as if from a reservoir, and the interface energy includes what that gained; had the two crystals been their only source, with pure elements left over, the same cells would give 1.60 J/m², or less if those elements reacted in turn"]}, "run_times": ["structure search with the learned potential PET-MAD (137 atoms): 760 s on 16 vCPUs (AMD EPYC).", "r²SCAN relaxation in our DFT code (137 atoms): 343 s on 16 vCPUs (AMD EPYC).", "r²SCAN single point in our DFT code (137 atoms): 1,001 s on 16 vCPUs (AMD EPYC)."]}